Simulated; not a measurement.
{"formula": "CaRhIrSi2", "space_group": "I-4m2", "property": "Mössbauer parameters", "of": {"nucleus": "193Ir"}, "method": {"name": "r²SCAN", "program": "dft", "known_error": "These runs use's own PAW data, which differ from the ground state's."}, "notes": ["Spin–orbit coupling is left out, which can move the gradients at and beside Ir. In our tests it moved some heavy elements' by next to nothing, and Bi's in Bi₂Se₃ by over half."], "structure": {"cell": {"a": 4.078, "c": 10}, "sites": [["Ca", "2a", 0, 0, 0], ["Rh", "2c", 0, 0.5, 0.25], ["Ir", "2d", 0, 0.5, 0.75], ["Si", "4e", 0, 0, 0.3732]], "relaxed_in": "r²SCAN", "starting_structure": "a calculated one from the Open Quantum Materials Database"}, "values": {"sites": {"Ir": {"isomer_shift_mm_per_s": 0.06, "quadrupole_splitting_mm_per_s": 0.53, "Vzz_1e21_V_per_m2": 3.45, "asymmetry": 0, "Vzz_axis": "along c"}}}, "ground_state": {"method": "r²SCAN", "program": "dft", "energy_above_hull_meV_per_atom": 0, "magnetic_order": "none"}, "notes_on_the_results": {"notes": ["The parameters are for atoms at rest. Velocities are for the γ ray of 73 keV. The splitting has the sign of eQVzz, for the ground level's tabulated quadrupole moment Q of +751 mb (Stone, IAEA, INDC(NDS)-0833, 2021).", "By Löwdin's projections in the DFT code, Ir's d orbitals hold 8.12 electrons, and dxy + dx²−y² − (dxz + dyz)/2 − dz² is −0.15, with z along the axis of Vzz. These counts move charge from anions to cations, so they compare only between sites with like neighbours, and to about 0.03 electron. A positive imbalance makes Vzz more positive, but uneven p orbitals, which aren't counted, often outweigh it.", "The isomer shift is against Ir metal, from the density at the nucleus by a straight line that is fitted to the measured shifts of 7 sites. So few sites make the known error itself unsure, and five of them are complex ions, which we calculated in salts of our own choice."]}, "run_times": {"this_property": ["r²SCAN single point with electric field gradients (5 atoms, 4,800 k-points): 1.8 min on 4 vCPUs (Intel Xeon).", "r²SCAN single point with electric field gradients on a coarser k-mesh as a check (5 atoms, 2,304 k-points): 28 s on 4 vCPUs (Intel Xeon).", "r²SCAN single point (5 atoms, 1,125 k-points): 16 s on 4 vCPUs (AMD EPYC).", "Together these used 10 vCPU-minutes."]}}